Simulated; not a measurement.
{"formula": "Rb3PbMn2F9", "space_group": "P-3m1", "property": "band gap", "method": {"name": "HSE06, without phonons or spin–orbit coupling, but for the values that name the coupling", "program": "dft", "known_error": "In our tests on 44 magnetic insulators of 3d metals, HSE06 missed the measured gap, mostly an edge of absorption, by 0.7 eV on average, and was usually too wide."}, "notes": ["Excitations within a partly filled d shell can absorb light far below this gap.", "That is with the moments along c, and is only an estimate, since a magnet's band edges may be other states in the two methods.", "The remaining notes are on the crystal's structure and ground state.", "r²SCAN+U can choose the wrong magnetic order, or give one to a crystal that really has none."], "values": {"band_gap_eV": 5.05, "gap_type": "indirect", "valence_top_at": "K", "conduction_bottom_at": "A", "least_direct_gap_eV": 5.22, "least_direct_gap_at": "M", "band_gap_with_spin_orbit_eV": 4.45, "sizes_of_the_largest_moments_within_atomic_spheres_μB": {"Mn": 4.24}}, "structure": {"cell": {"a": 6.203, "c": 7.767}, "sites": [["Rb", "1a", 0, 0, 0], ["Rb", "2d", "1/3", "2/3", 0.3163], ["Pb", "1b", 0, 0, 0.5], ["Mn", "2d", "1/3", "2/3", 0.8492], ["F", "3e", 0.5, 0, 0], ["F", "6i", 0.1761, 0.8239, 0.6898]], "relaxed_in": "r²SCAN+U (U = 1.7 eV on Mn)", "starting_structure": "a calculated one from the Alexandria database"}, "ground_state": {"method": "r²SCAN+U", "program": "dft", "energy_above_hull_meV_per_atom": 25, "band_gap_eV": 4.14, "band_gap_with_spin_orbit_eV": 3.54, "magnetic_order": "antiferromagnetic"}, "notes_on_the_results": {"notes": ["The gap with spin–orbit coupling is HSE06's, less the 0.60 eV that the coupling takes from the gap in r²SCAN+U on this structure."]}, "run_times": {"this_property": ["HSE06 single point with band energies (15 atoms, 18 k-points, bands at 3 k-points, spin-polarised): 74 s on 16 vCPUs (Intel Xeon)."]}}